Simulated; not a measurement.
{"formula": "LiHo3Ge2O8F2", "space_group": "C2/c", "property": "point defect", "of": {"defect": "Al on Ge's site"}, "method": {"name": "r²SCAN supercell at one k-point, searched from several starting structures in PBEsol, relaxed in VASP, given its energies by single points in our DFT code, corrected for its size, and set against HSE06's band edges", "program": "VASP 6.6.1 for the supercells' structures, with our DFT code for their energies, our DFT code for the band edges and the permittivity, and pydefect 0.10.1 for the correction", "known_error": "Twenty-four acceptors' levels were 0.26 eV from measured ones on average, and mostly too deep; formation energies were 0.5 eV off for Schottky and Frenkel pairs, nearly all in halides, and a like calculation of neutral oxygen vacancies was 0.8 eV off. All those tests but the oxygen vacancies' had VASP's energies for the supercells, and not our DFT code's. The cells weren't relaxed again in our DFT code, which would usually change the energies only slightly. A capture's relaxation and emission peak are more sensitive to that."}, "notes": ["Charges from +1 to −1 were calculated, in a supercell of 96 atoms whose images lie 11.6 Å apart. There, at one mean-value k-point, away from Γ, VASP relaxed eight defect structures with PBEsol, and then, with r²SCAN, the best at each charge that the defect held. A relaxation stops, often at its first step in the second functional, once it is predicted to gain under 4 meV more in the first or 8 meV in the second, and that gain is counted. One that runs out of steps may have up to 50 meV left. The size correction (after Kumagai and Oba) uses a static permittivity of 11.4 to 16.5 by axis.", "Aligned by the mean electrostatic potential, HSE06's valence-band top lies 0.78 eV below r²SCAN's, and its conduction-band bottom 0.32 eV above r²SCAN's, whose gap is 5.08 eV with the supercell's settings. The 4f electrons of Ho are held in the core, so any band edge, level or trapping that they would bring is left out. Unless it is said below, a deep level stays put while those edges move, so its depth changes by that edge's shift.", "The remaining notes are on the crystal's structure and ground state.", "Ho is calculated as trivalent, with its 4f electrons held in the core, so their moment and levels are left out. Its PAW file is pslibrary's, regenerated with an added f projector that was set by agreement with VASP.", "The gap in r²SCAN is usually too narrow, but the 4f levels that are left out, above all Pr's and Tb's, can really lie inside a wide gap, and make the real one narrower still."], "caution": "Some of these results are doubtful; see the notes after them.", "values": {"host_band_gap_eV": 6.18, "stable_charges": [0, -1], "transition_levels": [{"charges": "0/-1", "above_valence_band_eV": 1.25, "below_conduction_band_eV": 4.93}], "formation_energy_with_fermi_level_at_valence_band_top_eV": {"0": 2.26, "-1": 3.5}, "formation_energy_with_fermi_level_in_mid_gap_eV": 0.42, "growth_for_these_energies": {"favours_the_defect": "most", "chemical_potentials_from_elements_at_0_K_eV": {"Al": -6.82, "Ge": -3.76}, "in_equilibrium_with": ["the phases into which the crystal would decompose, in its place", "O₂ gas at 1000 K and 1 bar", "solid Ho₂Ge₂O₇ from the Materials Project", "solid HoAlO₃ from the Materials Project"]}, "unpaired_electrons": {"0": 1, "-1": 0}, "capture_of_a_carrier": {"charge_before": 0, "captures": "electron", "zero_phonon_line_eV": 4.93, "relaxation_energy_eV": 1.21, "mean_phonon_energy_meV": 55, "huang_rhys_factor": 21.8, "classical_barrier_to_nonradiative_capture_eV": 2.87, "emission_peak_if_radiative_eV": 3.72, "emission_width_at_300_K_eV": 0.68}}, "structure": {"cell": {"a": 17.533, "b": 5.04, "c": 11.574, "beta": 130.71}, "sites": [["Li", "4c", 0.25, 0.25, 0], ["Ho", "4e", 0, 0.7104, 0.25], ["Ho", "8f", 0.1212, 0.2939, 0.1496], ["Ge", "8f", 0.1455, 0.2645, 0.4901], ["O", "8f", 0.0329, 0.4229, 0.4283], ["O", "8f", 0.1321, 0.0796, 0.9756], ["O", "8f", 0.1556, 0.4313, 0.3665], ["O", "8f", 0.2285, 0.4055, 0.6712], ["F", "8f", 0.0701, 0.0929, 0.6676]], "relaxed_in": "r²SCAN", "starting_structure": "a measured one from the Crystallography Open Database"}, "ground_state": {"method": "r²SCAN", "program": "our DFT code", "energy_above_hull_meV_per_atom": 7, "magnetic_order_without_4f_moments": "none"}, "notes_on_the_results": {"notes": ["The formation energies and levels are from single points in our DFT code with r²SCAN, at the same k-point, on the structures that VASP relaxed: the perfect cell's and the defect's at charges of +1, 0 and −1. The elements' energies are our DFT code's too, as the chemical potentials are. The structures, the spins, the orbitals that decide which states count and the relaxation that follows a capture are VASP's. So are r²SCAN's own gap and band edges above, and the energy by which the perfect crystal traps a carrier, which therefore compares only roughly with the energies here. Our DFT code holds the 4f electrons of Ho in the core too, with an f projector that was set by agreement with VASP.", "At a charge of −1, it has 4 O at 1.74 to 1.79 Å, where Ge had 4 O at 1.74 to 1.79 Å. At a charge of 0, with one unpaired electron and 67% of the atoms' spin on one O, it has 4 O at 1.73 to 1.81 Å, where Ge had 4 O at 1.74 to 1.79 Å.", "These energies put the crystal 7 meV per atom above its competing phases of other formulas, which is within the functional's error, so it is taken as level with them, which narrows the chemical potentials' range or fixes them.", "At a charge of 0 the defect can capture an electron from the conduction-band bottom, which frees 4.93 eV. The atoms then move, by 3.4 amu^½ Å in mass-weighted distance, and give 1.21 eV to phonons, so the emission peaks at 3.72 eV. Of that relaxation, 0.41 eV is the correction for the cell's size, mostly for the ions' polarisation beyond it. The motion and its forces are only those within the cell. By the forces that set off that motion, the phonons' mean energy is 55 meV, and so the Huang–Rhys factor is 22. That makes the band 0.61 eV wide at half its height in the cold, and 0.68 eV at 300 K. The two states' parabolas cross 2.9 eV up, which is the classical barrier to capture without light. Any error in HSE06's gap passes into these energies. Stiff modes rule the phonons' mean energy, so the Huang–Rhys factor is a lower bound. The electron is taken from its band's edge, though by this method it first traps itself in this crystal, by 0.81 eV, which would lower the zero-phonon line by as much. In our tests in GaN, this method's emission peaks were 0.15 to 0.9 eV too low.", "With the Fermi level at the valence-band top, the formation energy is 3.40 eV at a charge of +1. By these runs that charge is never stable, and in a larger cell the defect may not keep it.", "F₂ and O₂ are taken as no richer than at 1000 K and 1 bar, and all else is at 0 K. With the Fermi level less than 2.67 eV below the conduction-band bottom its energy is below zero, so it would form until it had pushed the Fermi level back.", "Only the nearest neighbours are listed, so longer bonds may be left out. HSE06 often makes so wide a gap too narrow, by a few tenths of an eV or, in the widest, by over 2 eV, so levels may lie further from one edge or both than is given, and one just inside the true gap may be missed. The edges' error also passes into the formation energies of charged states, and of those with a shallow or localised carrier."]}, "run_times": {"this_property": ["Our DFT code, r²SCAN single point (32 atoms, 24 k-points): 35 s on 4 vCPUs (Intel Xeon).", "Our DFT code, HSE06 single point (32 atoms, 24 k-points): 2.0 min on 16 vCPUs (AMD EPYC).", "Our DFT code, r²SCAN single point with band energies (32 atoms, 72 k-points, bands at 4 k-points): 17 s on 16 vCPUs (Intel Xeon).", "Our DFT code, r²SCAN DFPT Γ-point phonons, permittivity and Born charges with their ground state (32 atoms, 24 k-points, 24-point k-mesh for the field's response in a reduced basis): 26 min on 16 vCPUs (Intel Xeon).", "pydefect, finite-size charge corrections, 10 runs: 2 to 3 s each on 4 vCPUs, summing to 22 s.", "Our DFT code, r²SCAN single point, 4 runs (96 atoms, 1 k-point): from 7 s to 23 s (spin-polarised) on 16 vCPUs (Intel Xeon), summing to 56 s.", "Its runs, timed or not, include those on the perfect crystal, and any on an element, but not those behind its hull of competing phases."]}}